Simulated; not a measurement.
{"formula": "Sr3GeO5", "space_group": "P-43m", "property": "large polarons", "method": {"name": "r²SCAN, by Fröhlich's model and Feynman's solution of it, from the band masses, the Born charges and the vibrations at Γ", "program": "dft", "known_error": "In our tests on six simple semiconductors and halides, the electrons' coupling lay within 20% of the value that follows from measurements in five (listed by Devreese, arXiv:cond-mat/0004497) and was half of it in CuCl (whose measured phonon we took from memory), and holes, edges of d or f bands and compounds of Pb, Bi or Po weren't tested."}, "notes": ["Masses are in electron masses, at the polar phonons' energy from each band edge, and α is the Fröhlich coupling. The model leaves out short-range forces, which can trap a carrier whatever its α.", "The remaining notes are on the crystal's structure and ground state.", "The gap in r²SCAN is typically 20 to 30% too narrow, by our tests."], "caution": "Some of these results are doubtful; see the notes after them.", "values": {"electron_frohlich_coupling": 2.29, "electron_polaron_binding_meV": 122, "electron_polaron_mass_m_e": 0.63, "hole_frohlich_coupling": 7.29, "hole_polaron_binding_meV": null, "hole_polaron_mass_m_e": null, "mean_longitudinal_polar_phonon_meV": 52}, "structure": {"cell": {"a": 5.303}, "sites": [["Sr", "3c", 0, 0.5, 0.5], ["Ge", "1a", 0, 0, 0], ["O", "1b", 0.5, 0.5, 0.5], ["O", "4e", 0.1909, 0.1909, 0.1909]], "relaxed_in": "r²SCAN", "starting_structure": "a calculated one from the Open Quantum Materials Database"}, "ground_state": {"method": "r²SCAN", "program": "dft", "energy_above_hull_meV_per_atom": 74, "magnetic_order": "none"}, "notes_on_the_results": {"notes": ["ε∞ is 3.21 and ε₀ is 10.5, and 1/ε∞ − 1/ε₀, as a mean over directions, is 0.216. The longitudinal polar modes that screen most lie between 27 and 97 meV. One mean stands for them only roughly.", "Electrons, at Γ: the conductivity mass is 0.41, and α uses ⟨√m⟩² = 0.41. Summed over the polar modes, α is 2.29, and with a mean phonon of 52 meV the length √(ħ/2mω) is 13.5 Å. The polaron is bound by 122 meV, and its mass is 0.63.", "Holes, at Γ: the conductivity mass is 2.4, and α uses ⟨√m⟩² = 4.1, over 3 bands. Summed over the polar modes, α is 7.29, and with a mean phonon of 52 meV the length √(ħ/2mω) is 4.2 Å. The polaron is bound by 442 meV, and its mass is 300. With the band's anisotropy, the coupling is taken to add to the polaron's mass as α = 10.24 would in a round band. The bands' mixing, which is left out, would make the polaron heavier. By direction and band, the masses run from about 0.54 to 76 or more, so one mass stands for them only roughly. The polaron's binding and mass count as no value, since so strongly coupled a carrier may well trap itself and hop, which a large polaron's model doesn't describe.", "The remaining notes are on the crystal's structure and ground state.", "Another structure of this formula, one from the Materials Project in space group P4/ncc, lies 68 meV per atom below the crystal."]}, "run_times": {"this_property": ["r²SCAN DFPT Γ-point phonons, permittivity and Born charges with their ground state (9 atoms, 5×5×5 k-mesh, further k-points of its own for the field's response): 10 s on 16 vCPUs (AMD EPYC).", "r²SCAN single point with band energies (9 atoms, 54 k-points, bands at 49 k-points): 14 s on 4 vCPUs (Intel Xeon).", "Together these used 3.6 vCPU-minutes."]}}